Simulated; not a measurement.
{"formula": "Ti2Co2Pt", "space_group": "P4/mbm", "property": "relaxed structure and formation energy", "method": {"name": "r²SCAN", "program": "dft", "known_error": "On magnetic metals in our tests, it missed measured formation enthalpies by 0.08 eV per atom and volumes by 2% on average. Its competing phases and elements may have used any of our builds. Put on one zero, their energies agreed within 0.13 meV per atom in nine of ten, but about one magnetic run in fifty ended in another state."}, "notes": ["A learned potential took the relaxation's first steps, and DFT finished it. No distortion of lower symmetry was looked for, except any that an order of spins or orbitals brings, so the crystal may be unstable against one.", "The values with spin–orbit coupling rest on a further run, with no atom moved and the spins started along c. All the others leave it out.", "The hull is built from a list of measured and predicted phases of these elements, in the same method. Most of those were relaxed by a learned potential and then loosely by DFT, which in a few left the potential's cell as it was.", "In our tests the cohesive energies of 22 transition metals missed by 0.4 eV per atom on average, and a compound carries its elements' errors in proportion.", "The states at the Fermi level are averaged over about 0.1 eV.", "The formation energy is relative to ω-Ti (lower in r²SCAN than its usual form), ferromagnetic fcc Co (lower in r²SCAN than its usual form) and fcc Pt.", "Our list of phases has no other structure of this formula, so none was compared.", "r²SCAN puts the magnetic metals Cr, Fe and Co too low in energy beside many of their compounds, so one that has been made can seem unstable, most of all where that element is among its competing phases. In our tests, the formation energies of CoSb, Co₂P, Zr₂Co, HfCo₂, FeGe, FeSi and Cr₃Si lay about 0.1 to 0.2 eV per atom above measured ones, but those of Pt's alloys with Cr or Fe (CrPt₃, FePt, FePt₃ and Fe₃Pt) lay about as far below.", "r²SCAN can give a metal moments that are too large, or that the real one lacks, and can choose the wrong order."], "structure": {"cell": {"a": 6.752, "c": 2.948}, "sites": [["Ti", "4g", 0.1801, 0.6801, 0], ["Co", "4h", 0.3793, 0.8793, 0.5], ["Pt", "2b", 0, 0, 0.5]], "relaxed_in": "r²SCAN", "before_relaxation": {"source": "a calculated one from the Alexandria database", "space_group": "P4/mbm", "cell": {"a": 6.773, "c": 2.943}, "sites": [["Ti", "4g", 0.1725, 0.6725, 0], ["Co", "4h", 0.3727, 0.8727, 0.5], ["Pt", "2b", 0, 0, 0.5]]}}, "values": {"formation_energy_eV_per_atom": -0.489, "energy_above_hull_meV_per_atom": 77, "cohesive_energy_eV_per_atom": 5.39, "band_gap_eV": 0.0, "states_at_fermi_level_per_eV_per_atom": 0.54, "unenhanced_sommerfeld_coefficient_mJ_per_K2_per_mol_of_atoms": 1.27, "density_g_per_cm3": 10.1, "volume_Å3_per_atom": 13.44, "magnetic_order": "antiferromagnetic", "kind_of_order_is_decided_in_this_method": true, "net_moment_μB_per_formula_unit": 0.0, "formation_energy_with_spin_orbit_eV_per_atom": -0.487, "band_gap_with_spin_orbit_eV": 0.0, "states_at_fermi_level_with_spin_orbit_per_eV_per_atom": 0.53, "dimensions_of_bonding": 3, "is_polar": false, "nearest_neighbours_Å": {"Co–Co": 2.31, "Ti–Co": 2.41, "Co–Pt": 2.69}, "neighbours": {"Ti": "6 Co (2 at 2.41 and 4 at 2.54 Å), 4 Pt at 2.88 Å and 2 Ti at 2.95 Å", "Co": "1 Co at 2.31 Å, 6 Ti (2 at 2.41 and 4 at 2.54 Å) and 2 Pt at 2.69 Å", "Pt": "4 Co at 2.69 Å, 8 Ti at 2.88 Å and 2 Pt at 2.95 Å"}, "lowest_mixture_of_other_formulas": [{"formula": "TiCo", "space_group": "Pm-3m", "share_of_atoms": 0.4, "formation_energy_eV_per_atom": -0.408, "structure_is_from": "the Materials Project"}, {"formula": "TiPt", "space_group": "P2_1/m", "share_of_atoms": 0.4, "formation_energy_eV_per_atom": -1.005, "structure_is_by_analogy": true}, {"formula": "Co", "share_of_atoms": 0.2}], "energy_above_that_mixture_meV_per_atom": 77}, "run_times": {"relaxation_and_ground_state": ["The learned potential PET-OMat, first guess at the structure, which DFT may not use (10 atoms): 8 s on 4 vCPUs (AMD EPYC).", "r²SCAN single point, 9 runs (10 atoms): from 10 s (350 k-points, light settings) to 58 s (350 k-points, spin-polarised, light settings) on 4 vCPUs (AMD EPYC), summing to 4.1 min.", "r²SCAN single point, 8 runs (spin-polarised): from 14 s to 25 s (both of those: 20 atoms, 160 k-points, light settings) on 16 vCPUs (AMD EPYC), summing to 2.5 min.", "r²SCAN relaxation, 2 runs (10 atoms, 288 k-points, spin-polarised): 17 s (6 steps) and 20 s (5 steps) on 16 vCPUs (AMD EPYC).", "r²SCAN single point with band energies (10 atoms, 648 k-points, bands at 278 k-points, spin-polarised): 24 s on 16 vCPUs (AMD EPYC).", "r²SCAN single point with density of states (10 atoms, 162 k-points, 1,296-point k-mesh for the density of states, spin-polarised): 18 s on 16 vCPUs (AMD EPYC).", "r²SCAN+SOC single point with density of states (10 atoms, 162 k-points, 1,296-point k-mesh for the density of states): 36 s on 16 vCPUs (AMD EPYC).", "Together these used 88 vCPU-minutes."]}}